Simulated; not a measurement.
{"series": "XPS shifts: oxygen vacancies in amorphous In–Ga oxide (In:Ga = 1:5)", "what_changes": "the site", "about": "These values are gathered from the members' own records, and the series may have further members that aren't given here. A pair of members is compared in the methods that have both. The methods disagree on it if two put it in opposite orders, each by more than any stated margin, and it's otherwise too close to tell if one is within that margin. Signs are counted likewise. A percentage is null where the mean size is within the margin. Agreement between methods doesn't show that they're right.", "quantities": [{"quantity": "the change from the perfect film in the mean initial-state shift of the O within 4 Å of the defect at charge 0, in eV", "methods_and_checks": ["Plane-wave PAW DFT in VASP 6.6.1, with the potentials In_d, Ga_d_GW, Zn, O and H, at 450 eV, in a periodic amorphous cell of about 72 metal atoms, made self-consistent at the one k-point (¼, ¼, ¼). Each run begins with a rough one in PBEsol, which in a charged cell gives a BRMIX warning, as it starts from neutral atoms. Every run is a single point at a structure that r²SCAN relaxed in our DFT code, in a cell that a learned potential had quenched. A defect's structure is a minimum from a search about one site. It needn't be the lowest there, nor its charge the stable one. The cell has one defect for about 100 O, and a uniform background cancels any charge. Its O are matched to the perfect film's by the least movement, which also names any vacant site, and a distance from the defect is from the nearest of that site and its H. r²SCAN and LAK are meta-GGAs, and HSE06 is a screened hybrid. A shift is a core electron's binding energy, as XPS sees it, less its element's mean in the perfect cell. An initial-state shift has no hole, and is that of the depth of r²SCAN's 1s level, for the metals too. A shift with the hole comes from the cost in total energy of taking an electron from one atom's O 1s, In 3d, Ga 2p or Zn 2p shell and out of the cell, while the valence electrons relax, without spin, and the atoms and the other core electrons are held. That cost less the 1s level's depth is set against its mean over eight O, or two atoms of that metal, drawn at random from the perfect cell, and the difference is added to the initial-state shift. A defect's cell is aligned with the perfect one on the levels of the half of the atoms that lie furthest from the defect. The atoms described are any hydroxyl's O, the nearest metal to any H on metal and, where electrons are trapped, the nearby metal or pair of metals whose spheres gain most s electrons in r²SCAN. Beside an H, those must also match the metals that hold the electrons in our DFT code. If that leaves no O or no metal, the most changed one is added, which is that within 4 Å whose 1s level the defect moves most, up or down. In, Ga and Zn count as bonded to O within 2.65, 2.35 and 2.5 Å, and to H within 2.45, 2.2 and 2.25, and H to O within 1.3. An initial-state shift can have the wrong sign beside a defect: in our first 450 or so defects, r²SCAN's hole added 0.4 to 1.0 eV at a hydroxyl, and took 0.3 to 1.0 eV from a metal with trapped electrons, 0.2 ± 0.1 from a hydride's metal and 0.1 ± 0.2 from an O beside a vacancy. Beside a charged defect that was alone, with no free carriers, the shifts would be roughly 0.2 eV higher for each positive charge and lower for each negative one, which can be 100% of them, and that isn't added. The few drawn atoms leave the zero of the shifts with a hole unsure by about 0.04 eV, or 8% of a shift of 0.5 eV. In five defects' cells, a cutoff of 600 eV or four k-points moved r²SCAN's shifts by at most 0.01 eV, or 2% of their mean size. Between gases, such shifts were within about 5% of those of PySCF with all electrons, though each metal had only two or three gases. No larger cell was tried, and no second code has repeated a film. Against hydroxyls' measured O 1s shifts in eight crystalline hydroxides and oxyhydroxides, r²SCAN's were 14% (0.16 eV) off on average, mostly too small, which passes our bar of 25%. LAK's and HSE06's were 12% off. In amorphous InGaZnO₄, ZnGa₂O₄ and ZnAl₂O₄, seven separations of O 1s from a metal's line, less the same in that metal's own oxide, were 92% (0.23 eV) off in r²SCAN, which misses that bar, though the sources themselves scatter by 0.1 to 0.3 eV. The shifts of metal–metal bonds in GaSe and InSe had the right sign and were 33% too small, but are too few for a test. No shift at a vacancy or a hydride was checked."], "members": [{"member": "cell 1, site 114", "note": "Its form leaves a lasting rearrangement of the film.", "r²SCAN": 0.12}, {"member": "cell 1, site 116", "r²SCAN": 0.18}, {"member": "cell 1, site 151", "r²SCAN": 0.11}, {"member": "cell 1, site 81", "r²SCAN": -0.11}, {"member": "cell 2, site 125", "r²SCAN": 0.02}, {"member": "cell 2, site 177", "r²SCAN": -0.09}, {"member": "cell 2, site 84", "r²SCAN": -0.02}, {"member": "cell 2, site 98", "r²SCAN": 0.01}, {"member": "cell 3, site 151", "r²SCAN": -0.09}, {"member": "cell 3, site 161", "r²SCAN": -0.02}, {"member": "cell 3, site 167", "r²SCAN": 0.09}, {"member": "cell 3, site 95", "r²SCAN": -0.05}, {"member": "cell 4, site 106", "r²SCAN": -0.02}, {"member": "cell 4, site 110", "r²SCAN": 0.07}, {"member": "cell 4, site 140", "note": "Its form leaves a lasting rearrangement of the film.", "r²SCAN": -0.18}, {"member": "cell 4, site 73", "r²SCAN": 0.0}, {"member": "cell 5, site 119", "r²SCAN": 0.07}, {"member": "cell 5, site 128", "r²SCAN": 0.01}, {"member": "cell 5, site 147", "r²SCAN": 0.07}, {"member": "cell 5, site 150", "r²SCAN": 0.02}, {"member": "cell 6, site 101", "r²SCAN": -0.05}, {"member": "cell 6, site 110", "r²SCAN": -0.07}, {"member": "cell 6, site 127", "r²SCAN": 0.07}, {"member": "cell 6, site 141", "note": "Its form leaves a lasting rearrangement of the film.", "r²SCAN": -0.06}, {"member": "cell 7, site 123", "r²SCAN": 0.0}, {"member": "cell 7, site 80", "note": "Its form leaves a lasting rearrangement of the film.", "r²SCAN": 0.18}, {"member": "cell 7, site 85", "r²SCAN": -0.16}, {"member": "cell 7, site 94", "r²SCAN": 0.02}, {"member": "cell 8, site 111", "note": "Its form leaves a lasting rearrangement of the film.", "r²SCAN": -0.14}, {"member": "cell 8, site 131", "note": "Its form leaves a lasting rearrangement of the film.", "r²SCAN": -0.17}, {"member": "cell 8, site 93", "r²SCAN": -0.03}, {"member": "cell 8, site 99", "r²SCAN": -0.01}]}, {"quantity": "the change from the perfect film in the number of the cell's O with an initial-state shift of over +0.8 eV at charge 0", "methods_and_checks": ["Plane-wave PAW DFT in VASP 6.6.1, with the potentials In_d, Ga_d_GW, Zn, O and H, at 450 eV, in a periodic amorphous cell of about 72 metal atoms, made self-consistent at the one k-point (¼, ¼, ¼). Each run begins with a rough one in PBEsol, which in a charged cell gives a BRMIX warning, as it starts from neutral atoms. Every run is a single point at a structure that r²SCAN relaxed in our DFT code, in a cell that a learned potential had quenched. A defect's structure is a minimum from a search about one site. It needn't be the lowest there, nor its charge the stable one. The cell has one defect for about 100 O, and a uniform background cancels any charge. Its O are matched to the perfect film's by the least movement, which also names any vacant site, and a distance from the defect is from the nearest of that site and its H. r²SCAN and LAK are meta-GGAs, and HSE06 is a screened hybrid. A shift is a core electron's binding energy, as XPS sees it, less its element's mean in the perfect cell. An initial-state shift has no hole, and is that of the depth of r²SCAN's 1s level, for the metals too. A shift with the hole comes from the cost in total energy of taking an electron from one atom's O 1s, In 3d, Ga 2p or Zn 2p shell and out of the cell, while the valence electrons relax, without spin, and the atoms and the other core electrons are held. That cost less the 1s level's depth is set against its mean over eight O, or two atoms of that metal, drawn at random from the perfect cell, and the difference is added to the initial-state shift. A defect's cell is aligned with the perfect one on the levels of the half of the atoms that lie furthest from the defect. The atoms described are any hydroxyl's O, the nearest metal to any H on metal and, where electrons are trapped, the nearby metal or pair of metals whose spheres gain most s electrons in r²SCAN. Beside an H, those must also match the metals that hold the electrons in our DFT code. If that leaves no O or no metal, the most changed one is added, which is that within 4 Å whose 1s level the defect moves most, up or down. In, Ga and Zn count as bonded to O within 2.65, 2.35 and 2.5 Å, and to H within 2.45, 2.2 and 2.25, and H to O within 1.3. An initial-state shift can have the wrong sign beside a defect: in our first 450 or so defects, r²SCAN's hole added 0.4 to 1.0 eV at a hydroxyl, and took 0.3 to 1.0 eV from a metal with trapped electrons, 0.2 ± 0.1 from a hydride's metal and 0.1 ± 0.2 from an O beside a vacancy. Beside a charged defect that was alone, with no free carriers, the shifts would be roughly 0.2 eV higher for each positive charge and lower for each negative one, which can be 100% of them, and that isn't added. The few drawn atoms leave the zero of the shifts with a hole unsure by about 0.04 eV, or 8% of a shift of 0.5 eV. In five defects' cells, a cutoff of 600 eV or four k-points moved r²SCAN's shifts by at most 0.01 eV, or 2% of their mean size. Between gases, such shifts were within about 5% of those of PySCF with all electrons, though each metal had only two or three gases. No larger cell was tried, and no second code has repeated a film. Against hydroxyls' measured O 1s shifts in eight crystalline hydroxides and oxyhydroxides, r²SCAN's were 14% (0.16 eV) off on average, mostly too small, which passes our bar of 25%. LAK's and HSE06's were 12% off. In amorphous InGaZnO₄, ZnGa₂O₄ and ZnAl₂O₄, seven separations of O 1s from a metal's line, less the same in that metal's own oxide, were 92% (0.23 eV) off in r²SCAN, which misses that bar, though the sources themselves scatter by 0.1 to 0.3 eV. The shifts of metal–metal bonds in GaSe and InSe had the right sign and were 33% too small, but are too few for a test. No shift at a vacancy or a hydride was checked."], "members": [{"member": "cell 1, site 114", "note": "Its form leaves a lasting rearrangement of the film.", "r²SCAN": 0.0}, {"member": "cell 1, site 116", "r²SCAN": 1.0}, {"member": "cell 1, site 151", "r²SCAN": 2.0}, {"member": "cell 1, site 81", "r²SCAN": 0.0}, {"member": "cell 2, site 125", "r²SCAN": 1.0}, {"member": "cell 2, site 177", "r²SCAN": 0.0}, {"member": "cell 2, site 84", "r²SCAN": 0.0}, {"member": "cell 2, site 98", "r²SCAN": 1.0}, {"member": "cell 3, site 151", "r²SCAN": -1.0}, {"member": "cell 3, site 161", "r²SCAN": 0.0}, {"member": "cell 3, site 167", "r²SCAN": -1.0}, {"member": "cell 3, site 95", "r²SCAN": -1.0}, {"member": "cell 4, site 106", "r²SCAN": -1.0}, {"member": "cell 4, site 110", "r²SCAN": 3.0}, {"member": "cell 4, site 140", "note": "Its form leaves a lasting rearrangement of the film.", "r²SCAN": -1.0}, {"member": "cell 4, site 73", "r²SCAN": -1.0}, {"member": "cell 5, site 119", "r²SCAN": 0.0}, {"member": "cell 5, site 128", "r²SCAN": 1.0}, {"member": "cell 5, site 147", "r²SCAN": 0.0}, {"member": "cell 5, site 150", "r²SCAN": 1.0}, {"member": "cell 6, site 101", "r²SCAN": 0.0}, {"member": "cell 6, site 110", "r²SCAN": -1.0}, {"member": "cell 6, site 127", "r²SCAN": 2.0}, {"member": "cell 6, site 141", "note": "Its form leaves a lasting rearrangement of the film.", "r²SCAN": 2.0}, {"member": "cell 7, site 123", "r²SCAN": 0.0}, {"member": "cell 7, site 80", "note": "Its form leaves a lasting rearrangement of the film.", "r²SCAN": -1.0}, {"member": "cell 7, site 85", "r²SCAN": -3.0}, {"member": "cell 7, site 94", "r²SCAN": -2.0}, {"member": "cell 8, site 111", "note": "Its form leaves a lasting rearrangement of the film.", "r²SCAN": -1.0}, {"member": "cell 8, site 131", "note": "Its form leaves a lasting rearrangement of the film.", "r²SCAN": 0.0}, {"member": "cell 8, site 93", "r²SCAN": -1.0}, {"member": "cell 8, site 99", "r²SCAN": -1.0}]}, {"quantity": "the change from the perfect film in the mean initial-state shift of the O within 4 Å of the defect at charge +2, in eV", "methods_and_checks": ["Plane-wave PAW DFT in VASP 6.6.1, with the potentials In_d, Ga_d_GW, Zn, O and H, at 450 eV, in a periodic amorphous cell of about 72 metal atoms, made self-consistent at the one k-point (¼, ¼, ¼). Each run begins with a rough one in PBEsol, which in a charged cell gives a BRMIX warning, as it starts from neutral atoms. Every run is a single point at a structure that r²SCAN relaxed in our DFT code, in a cell that a learned potential had quenched. A defect's structure is a minimum from a search about one site. It needn't be the lowest there, nor its charge the stable one. The cell has one defect for about 100 O, and a uniform background cancels any charge. Its O are matched to the perfect film's by the least movement, which also names any vacant site, and a distance from the defect is from the nearest of that site and its H. r²SCAN and LAK are meta-GGAs, and HSE06 is a screened hybrid. A shift is a core electron's binding energy, as XPS sees it, less its element's mean in the perfect cell. An initial-state shift has no hole, and is that of the depth of r²SCAN's 1s level, for the metals too. A shift with the hole comes from the cost in total energy of taking an electron from one atom's O 1s, In 3d, Ga 2p or Zn 2p shell and out of the cell, while the valence electrons relax, without spin, and the atoms and the other core electrons are held. That cost less the 1s level's depth is set against its mean over eight O, or two atoms of that metal, drawn at random from the perfect cell, and the difference is added to the initial-state shift. A defect's cell is aligned with the perfect one on the levels of the half of the atoms that lie furthest from the defect. The atoms described are any hydroxyl's O, the nearest metal to any H on metal and, where electrons are trapped, the nearby metal or pair of metals whose spheres gain most s electrons in r²SCAN. Beside an H, those must also match the metals that hold the electrons in our DFT code. If that leaves no O or no metal, the most changed one is added, which is that within 4 Å whose 1s level the defect moves most, up or down. In, Ga and Zn count as bonded to O within 2.65, 2.35 and 2.5 Å, and to H within 2.45, 2.2 and 2.25, and H to O within 1.3. An initial-state shift can have the wrong sign beside a defect: in our first 450 or so defects, r²SCAN's hole added 0.4 to 1.0 eV at a hydroxyl, and took 0.3 to 1.0 eV from a metal with trapped electrons, 0.2 ± 0.1 from a hydride's metal and 0.1 ± 0.2 from an O beside a vacancy. Beside a charged defect that was alone, with no free carriers, the shifts would be roughly 0.2 eV higher for each positive charge and lower for each negative one, which can be 100% of them, and that isn't added. The few drawn atoms leave the zero of the shifts with a hole unsure by about 0.04 eV, or 8% of a shift of 0.5 eV. In five defects' cells, a cutoff of 600 eV or four k-points moved r²SCAN's shifts by at most 0.01 eV, or 2% of their mean size. Between gases, such shifts were within about 5% of those of PySCF with all electrons, though each metal had only two or three gases. No larger cell was tried, and no second code has repeated a film. Against hydroxyls' measured O 1s shifts in eight crystalline hydroxides and oxyhydroxides, r²SCAN's were 14% (0.16 eV) off on average, mostly too small, which passes our bar of 25%. LAK's and HSE06's were 12% off. In amorphous InGaZnO₄, ZnGa₂O₄ and ZnAl₂O₄, seven separations of O 1s from a metal's line, less the same in that metal's own oxide, were 92% (0.23 eV) off in r²SCAN, which misses that bar, though the sources themselves scatter by 0.1 to 0.3 eV. The shifts of metal–metal bonds in GaSe and InSe had the right sign and were 33% too small, but are too few for a test. No shift at a vacancy or a hydride was checked."], "members": [{"member": "cell 1, site 114", "note": "Its form lies over another that a wider search found at its site.", "r²SCAN": 0.32}, {"member": "cell 1, site 114, from a later search", "note": "Its form lies over another that a wider search found at its site.", "r²SCAN": 0.08}, {"member": "cell 1, site 116", "r²SCAN": 0.17}, {"member": "cell 1, site 151", "r²SCAN": 0.22}, {"member": "cell 1, site 81", "note": "Its form leaves a lasting rearrangement of the film.", "r²SCAN": 0.32}, {"member": "cell 2, site 125", "r²SCAN": 0.37}, {"member": "cell 2, site 177", "note": "Its form leaves a lasting rearrangement of the film. Its form lies over another that a wider search found at its site. Its form relaxes to another structure in HSE06.", "r²SCAN": 0.08}, {"member": "cell 2, site 177, from a later search", "r²SCAN": 0.08}, {"member": "cell 2, site 84", "note": "Its form leaves a lasting rearrangement of the film.", "r²SCAN": 0.27}, {"member": "cell 2, site 98", "note": "Its form leaves a lasting rearrangement of the film. Its form lies over another that a wider search found at its site.", "r²SCAN": 0.18}, {"member": "cell 3, site 151", "note": "Its form leaves a lasting rearrangement of the film.", "r²SCAN": -0.03}, {"member": "cell 3, site 161", "note": "Its form leaves a lasting rearrangement of the film. Its form lies over another that a wider search found at its site.", "r²SCAN": -0.23}, {"member": "cell 3, site 161, from a later search", "note": "Its form leaves a lasting rearrangement of the film.", "r²SCAN": 0.3}, {"member": "cell 3, site 167", "r²SCAN": 0.13}, {"member": "cell 3, site 95", "note": "Its form leaves a lasting rearrangement of the film. Its form lies over another that a wider search found at its site.", "r²SCAN": 0.0}, {"member": "cell 3, site 95, from a later search", "r²SCAN": 0.32}, {"member": "cell 4, site 106", "note": "Its form leaves a lasting rearrangement of the film.", "r²SCAN": 0.05}, {"member": "cell 4, site 110", "r²SCAN": 0.43}, {"member": "cell 4, site 140", "note": "Its form leaves a lasting rearrangement of the film.", "r²SCAN": 0.33}, {"member": "cell 4, site 73", "note": "Its form leaves a lasting rearrangement of the film. Its form relaxes to another structure in HSE06.", "r²SCAN": 0.32}, {"member": "cell 5, site 119"}, {"member": "cell 5, site 128", "r²SCAN": 0.05}, {"member": "cell 5, site 147", "r²SCAN": 0.42}, {"member": "cell 5, site 150"}, {"member": "cell 6, site 101", "note": "Its form lies over another that a wider search found at its site.", "r²SCAN": 0.11}, {"member": "cell 6, site 101, from a later search", "note": "Its form leaves a lasting rearrangement of the film.", "r²SCAN": 0.11}, {"member": "cell 6, site 110", "note": "Its form leaves a lasting rearrangement of the film.", "r²SCAN": -0.21}, {"member": "cell 6, site 127", "r²SCAN": 0.4}, {"member": "cell 6, site 141", "note": "Its form leaves a lasting rearrangement of the film.", "r²SCAN": 0.17}, {"member": "cell 7, site 123", "note": "Its form leaves a lasting rearrangement of the film.", "r²SCAN": 0.13}, {"member": "cell 7, site 80", "note": "Its form lies over another that a wider search found at its site.", "r²SCAN": 0.32}, {"member": "cell 7, site 85", "note": "Its form leaves a lasting rearrangement of the film.", "r²SCAN": -0.11}, {"member": "cell 7, site 94", "r²SCAN": 0.49}, {"member": "cell 8, site 111", "note": "Its form leaves a lasting rearrangement of the film.", "r²SCAN": 0.2}, {"member": "cell 8, site 131", "note": "Its form leaves a lasting rearrangement of the film. Its form lies over another that a wider search found at its site.", "r²SCAN": 0.23}, {"member": "cell 8, site 131, from a later search", "note": "Its form leaves a lasting rearrangement of the film.", "r²SCAN": -0.39}, {"member": "cell 8, site 93", "note": "Its form leaves a lasting rearrangement of the film.", "r²SCAN": 0.08}, {"member": "cell 8, site 99", "r²SCAN": 0.43}]}, {"quantity": "the change from the perfect film in the number of the cell's O with an initial-state shift of over +0.8 eV at charge +2", "methods_and_checks": ["Plane-wave PAW DFT in VASP 6.6.1, with the potentials In_d, Ga_d_GW, Zn, O and H, at 450 eV, in a periodic amorphous cell of about 72 metal atoms, made self-consistent at the one k-point (¼, ¼, ¼). Each run begins with a rough one in PBEsol, which in a charged cell gives a BRMIX warning, as it starts from neutral atoms. Every run is a single point at a structure that r²SCAN relaxed in our DFT code, in a cell that a learned potential had quenched. A defect's structure is a minimum from a search about one site. It needn't be the lowest there, nor its charge the stable one. The cell has one defect for about 100 O, and a uniform background cancels any charge. Its O are matched to the perfect film's by the least movement, which also names any vacant site, and a distance from the defect is from the nearest of that site and its H. r²SCAN and LAK are meta-GGAs, and HSE06 is a screened hybrid. A shift is a core electron's binding energy, as XPS sees it, less its element's mean in the perfect cell. An initial-state shift has no hole, and is that of the depth of r²SCAN's 1s level, for the metals too. A shift with the hole comes from the cost in total energy of taking an electron from one atom's O 1s, In 3d, Ga 2p or Zn 2p shell and out of the cell, while the valence electrons relax, without spin, and the atoms and the other core electrons are held. That cost less the 1s level's depth is set against its mean over eight O, or two atoms of that metal, drawn at random from the perfect cell, and the difference is added to the initial-state shift. A defect's cell is aligned with the perfect one on the levels of the half of the atoms that lie furthest from the defect. The atoms described are any hydroxyl's O, the nearest metal to any H on metal and, where electrons are trapped, the nearby metal or pair of metals whose spheres gain most s electrons in r²SCAN. Beside an H, those must also match the metals that hold the electrons in our DFT code. If that leaves no O or no metal, the most changed one is added, which is that within 4 Å whose 1s level the defect moves most, up or down. In, Ga and Zn count as bonded to O within 2.65, 2.35 and 2.5 Å, and to H within 2.45, 2.2 and 2.25, and H to O within 1.3. An initial-state shift can have the wrong sign beside a defect: in our first 450 or so defects, r²SCAN's hole added 0.4 to 1.0 eV at a hydroxyl, and took 0.3 to 1.0 eV from a metal with trapped electrons, 0.2 ± 0.1 from a hydride's metal and 0.1 ± 0.2 from an O beside a vacancy. Beside a charged defect that was alone, with no free carriers, the shifts would be roughly 0.2 eV higher for each positive charge and lower for each negative one, which can be 100% of them, and that isn't added. The few drawn atoms leave the zero of the shifts with a hole unsure by about 0.04 eV, or 8% of a shift of 0.5 eV. In five defects' cells, a cutoff of 600 eV or four k-points moved r²SCAN's shifts by at most 0.01 eV, or 2% of their mean size. Between gases, such shifts were within about 5% of those of PySCF with all electrons, though each metal had only two or three gases. No larger cell was tried, and no second code has repeated a film. Against hydroxyls' measured O 1s shifts in eight crystalline hydroxides and oxyhydroxides, r²SCAN's were 14% (0.16 eV) off on average, mostly too small, which passes our bar of 25%. LAK's and HSE06's were 12% off. In amorphous InGaZnO₄, ZnGa₂O₄ and ZnAl₂O₄, seven separations of O 1s from a metal's line, less the same in that metal's own oxide, were 92% (0.23 eV) off in r²SCAN, which misses that bar, though the sources themselves scatter by 0.1 to 0.3 eV. The shifts of metal–metal bonds in GaSe and InSe had the right sign and were 33% too small, but are too few for a test. No shift at a vacancy or a hydride was checked."], "members": [{"member": "cell 1, site 114", "note": "Its form lies over another that a wider search found at its site.", "r²SCAN": 5.0}, {"member": "cell 1, site 114, from a later search", "note": "Its form lies over another that a wider search found at its site.", "r²SCAN": 6.0}, {"member": "cell 1, site 116", "r²SCAN": 2.0}, {"member": "cell 1, site 151", "r²SCAN": 2.0}, {"member": "cell 1, site 81", "note": "Its form leaves a lasting rearrangement of the film.", "r²SCAN": 5.0}, {"member": "cell 2, site 125", "r²SCAN": 2.0}, {"member": "cell 2, site 177", "note": "Its form leaves a lasting rearrangement of the film. Its form lies over another that a wider search found at its site. Its form relaxes to another structure in HSE06.", "r²SCAN": 3.0}, {"member": "cell 2, site 177, from a later search", "r²SCAN": 0.0}, {"member": "cell 2, site 84", "note": "Its form leaves a lasting rearrangement of the film.", "r²SCAN": 1.0}, {"member": "cell 2, site 98", "note": "Its form leaves a lasting rearrangement of the film. Its form lies over another that a wider search found at its site.", "r²SCAN": 2.0}, {"member": "cell 3, site 151", "note": "Its form leaves a lasting rearrangement of the film.", "r²SCAN": -1.0}, {"member": "cell 3, site 161", "note": "Its form leaves a lasting rearrangement of the film. Its form lies over another that a wider search found at its site.", "r²SCAN": -2.0}, {"member": "cell 3, site 161, from a later search", "note": "Its form leaves a lasting rearrangement of the film.", "r²SCAN": -1.0}, {"member": "cell 3, site 167", "r²SCAN": 0.0}, {"member": "cell 3, site 95", "note": "Its form leaves a lasting rearrangement of the film. Its form lies over another that a wider search found at its site.", "r²SCAN": 1.0}, {"member": "cell 3, site 95, from a later search", "r²SCAN": 5.0}, {"member": "cell 4, site 106", "note": "Its form leaves a lasting rearrangement of the film.", "r²SCAN": -1.0}, {"member": "cell 4, site 110", "r²SCAN": 4.0}, {"member": "cell 4, site 140", "note": "Its form leaves a lasting rearrangement of the film.", "r²SCAN": 3.0}, {"member": "cell 4, site 73", "note": "Its form leaves a lasting rearrangement of the film. Its form relaxes to another structure in HSE06.", "r²SCAN": 5.0}, {"member": "cell 5, site 119", "r²SCAN": 3.0}, {"member": "cell 5, site 128", "r²SCAN": 3.0}, {"member": "cell 5, site 147", "r²SCAN": 3.0}, {"member": "cell 5, site 150", "r²SCAN": 5.0}, {"member": "cell 6, site 101", "note": "Its form lies over another that a wider search found at its site.", "r²SCAN": 2.0}, {"member": "cell 6, site 101, from a later search", "note": "Its form leaves a lasting rearrangement of the film.", "r²SCAN": 0.0}, {"member": "cell 6, site 110", "note": "Its form leaves a lasting rearrangement of the film.", "r²SCAN": 2.0}, {"member": "cell 6, site 127", "r²SCAN": 5.0}, {"member": "cell 6, site 141", "note": "Its form leaves a lasting rearrangement of the film.", "r²SCAN": 9.0}, {"member": "cell 7, site 123", "note": "Its form leaves a lasting rearrangement of the film.", "r²SCAN": 3.0}, {"member": "cell 7, site 80", "note": "Its form lies over another that a wider search found at its site.", "r²SCAN": 0.0}, {"member": "cell 7, site 85", "note": "Its form leaves a lasting rearrangement of the film.", "r²SCAN": 0.0}, {"member": "cell 7, site 94", "r²SCAN": 2.0}, {"member": "cell 8, site 111", "note": "Its form leaves a lasting rearrangement of the film.", "r²SCAN": 1.0}, {"member": "cell 8, site 131", "note": "Its form leaves a lasting rearrangement of the film. Its form lies over another that a wider search found at its site.", "r²SCAN": 2.0}, {"member": "cell 8, site 131, from a later search", "note": "Its form leaves a lasting rearrangement of the film.", "r²SCAN": 2.0}, {"member": "cell 8, site 93", "note": "Its form leaves a lasting rearrangement of the film.", "r²SCAN": 1.0}, {"member": "cell 8, site 99", "r²SCAN": 2.0}]}, {"quantity": "the Ga 2p shift of a metal with a share of the trapped electrons at charge 0, with the hole, in eV", "methods_and_checks": ["Plane-wave PAW DFT in VASP 6.6.1, with the potentials In_d, Ga_d_GW, Zn, O and H, at 450 eV, in a periodic amorphous cell of about 72 metal atoms, made self-consistent at the one k-point (¼, ¼, ¼). Each run begins with a rough one in PBEsol, which in a charged cell gives a BRMIX warning, as it starts from neutral atoms. Every run is a single point at a structure that r²SCAN relaxed in our DFT code, in a cell that a learned potential had quenched. A defect's structure is a minimum from a search about one site. It needn't be the lowest there, nor its charge the stable one. The cell has one defect for about 100 O, and a uniform background cancels any charge. Its O are matched to the perfect film's by the least movement, which also names any vacant site, and a distance from the defect is from the nearest of that site and its H. r²SCAN and LAK are meta-GGAs, and HSE06 is a screened hybrid. A shift is a core electron's binding energy, as XPS sees it, less its element's mean in the perfect cell. An initial-state shift has no hole, and is that of the depth of r²SCAN's 1s level, for the metals too. A shift with the hole comes from the cost in total energy of taking an electron from one atom's O 1s, In 3d, Ga 2p or Zn 2p shell and out of the cell, while the valence electrons relax, without spin, and the atoms and the other core electrons are held. That cost less the 1s level's depth is set against its mean over eight O, or two atoms of that metal, drawn at random from the perfect cell, and the difference is added to the initial-state shift. A defect's cell is aligned with the perfect one on the levels of the half of the atoms that lie furthest from the defect. The atoms described are any hydroxyl's O, the nearest metal to any H on metal and, where electrons are trapped, the nearby metal or pair of metals whose spheres gain most s electrons in r²SCAN. Beside an H, those must also match the metals that hold the electrons in our DFT code. If that leaves no O or no metal, the most changed one is added, which is that within 4 Å whose 1s level the defect moves most, up or down. In, Ga and Zn count as bonded to O within 2.65, 2.35 and 2.5 Å, and to H within 2.45, 2.2 and 2.25, and H to O within 1.3. An initial-state shift can have the wrong sign beside a defect: in our first 450 or so defects, r²SCAN's hole added 0.4 to 1.0 eV at a hydroxyl, and took 0.3 to 1.0 eV from a metal with trapped electrons, 0.2 ± 0.1 from a hydride's metal and 0.1 ± 0.2 from an O beside a vacancy. Beside a charged defect that was alone, with no free carriers, the shifts would be roughly 0.2 eV higher for each positive charge and lower for each negative one, which can be 100% of them, and that isn't added. The few drawn atoms leave the zero of the shifts with a hole unsure by about 0.04 eV, or 8% of a shift of 0.5 eV. In five defects' cells, a cutoff of 600 eV or four k-points moved r²SCAN's shifts by at most 0.01 eV, or 2% of their mean size. Between gases, such shifts were within about 5% of those of PySCF with all electrons, though each metal had only two or three gases. No larger cell was tried, and no second code has repeated a film. Against hydroxyls' measured O 1s shifts in eight crystalline hydroxides and oxyhydroxides, r²SCAN's were 14% (0.16 eV) off on average, mostly too small, which passes our bar of 25%. LAK's and HSE06's were 12% off. In amorphous InGaZnO₄, ZnGa₂O₄ and ZnAl₂O₄, seven separations of O 1s from a metal's line, less the same in that metal's own oxide, were 92% (0.23 eV) off in r²SCAN, which misses that bar, though the sources themselves scatter by 0.1 to 0.3 eV. The shifts of metal–metal bonds in GaSe and InSe had the right sign and were 33% too small, but are too few for a test. No shift at a vacancy or a hydride was checked."], "members": [{"member": "cell 1, site 114, Ga 36 (3 O)", "note": "Its form leaves a lasting rearrangement of the film.", "r²SCAN": -0.14, "LAK": -0.15, "HSE06": -0.15}, {"member": "cell 1, site 114, Ga 38 (3 O)", "note": "Its form leaves a lasting rearrangement of the film.", "r²SCAN": 0.02, "LAK": 0.01, "HSE06": 0.04}, {"member": "cell 1, site 116, Ga 28 (3 O)", "r²SCAN": -0.47, "LAK": -0.5, "HSE06": -0.5}, {"member": "cell 1, site 116, Ga 31 (3 O)", "r²SCAN": -0.5, "LAK": -0.54, "HSE06": -0.52}, {"member": "cell 1, site 151, Ga 55 (3 O)", "r²SCAN": -0.32, "LAK": -0.34, "HSE06": -0.33}, {"member": "cell 1, site 151, Ga 58 (4 O)", "r²SCAN": -0.04, "LAK": -0.03, "HSE06": -0.05}, {"member": "cell 1, site 81, Ga 23 (3 O)", "r²SCAN": -0.49, "LAK": -0.51, "HSE06": -0.5}, {"member": "cell 2, site 125, Ga 35 (3 O)", "r²SCAN": -0.6, "LAK": -0.64, "HSE06": -0.65}, {"member": "cell 2, site 125, Ga 48 (4 O)", "r²SCAN": -0.59, "LAK": -0.63, "HSE06": -0.64}, {"member": "cell 2, site 177, Ga 65 (4 O)", "r²SCAN": -0.29, "LAK": -0.35, "HSE06": -0.3}, {"member": "cell 2, site 98, Ga 38 (3 O)", "r²SCAN": -0.35, "LAK": -0.39, "HSE06": -0.38}, {"member": "cell 2, site 98, Ga 66 (4 O)", "r²SCAN": -0.6, "LAK": -0.65, "HSE06": -0.67}, {"member": "cell 3, site 151, Ga 29 (3 O)", "r²SCAN": -0.29, "LAK": -0.34, "HSE06": -0.31}, {"member": "cell 3, site 151, Ga 33 (3 O)", "r²SCAN": -0.14, "LAK": -0.18, "HSE06": -0.17}, {"member": "cell 3, site 161, Ga 18 (3 O)", "r²SCAN": -0.51, "LAK": -0.55, "HSE06": -0.53}, {"member": "cell 3, site 161, Ga 46 (3 O)", "r²SCAN": -0.09, "LAK": -0.09, "HSE06": -0.11}, {"member": "cell 3, site 167, Ga 42 (3 O)", "r²SCAN": -0.43, "LAK": -0.47, "HSE06": -0.47}, {"member": "cell 3, site 167, Ga 52 (4 O)", "r²SCAN": -0.39, "LAK": -0.42, "HSE06": -0.43}, {"member": "cell 3, site 95, Ga 30 (3 O)", "r²SCAN": -0.18, "LAK": -0.19, "HSE06": -0.19}, {"member": "cell 3, site 95, Ga 39 (4 O)", "r²SCAN": 0.0, "LAK": 0.02, "HSE06": -0.01}, {"member": "cell 4, site 106, Ga 34 (3 O)", "r²SCAN": -0.77, "LAK": -0.75, "HSE06": -0.85}, {"member": "cell 4, site 140, Ga 23 (3 O)", "note": "Its form leaves a lasting rearrangement of the film.", "r²SCAN": -0.59, "LAK": -0.61, "HSE06": -0.66}, {"member": "cell 4, site 140, Ga 66 (4 O)", "note": "Its form leaves a lasting rearrangement of the film.", "r²SCAN": -0.81, "LAK": -0.83}, {"member": "cell 4, site 73, Ga 30 (3 O)", "r²SCAN": -0.37, "LAK": -0.35, "HSE06": -0.41}, {"member": "cell 4, site 73, Ga 61 (4 O)", "r²SCAN": -0.43, "LAK": -0.42, "HSE06": -0.46}, {"member": "cell 5, site 119, Ga 51 (3 O)", "r²SCAN": -0.38, "LAK": -0.39, "HSE06": -0.4}, {"member": "cell 5, site 119, Ga 69 (3 O)", "r²SCAN": -0.39, "LAK": -0.39, "HSE06": -0.4}, {"member": "cell 5, site 128, Ga 26 (3 O)", "r²SCAN": -0.34, "LAK": -0.4, "HSE06": -0.35}, {"member": "cell 5, site 147, Ga 36 (3 O)", "r²SCAN": -0.05, "LAK": -0.06, "HSE06": -0.04}, {"member": "cell 5, site 147, Ga 43 (3 O)", "r²SCAN": -0.45, "LAK": -0.48, "HSE06": -0.48}, {"r²SCAN": -0.48, "LAK": -0.51, "HSE06": -0.49}, {"r²SCAN": -0.66}, {"member": "cell 6, site 101, Ga 24 (3 O)", "LAK": -1.07}, {"member": "cell 6, site 101, Ga 34 (3 O)", "r²SCAN": -1.08, "LAK": -1.09, "HSE06": -1.15}, {"r²SCAN": 0.03, "LAK": 0.03, "HSE06": 0.03}, {"member": "cell 6, site 127, Ga 63 (3 O)", "r²SCAN": -0.5, "LAK": -0.52, "HSE06": -0.53}, {"member": "cell 6, site 141, Ga 14 (4 O)", "note": "Its form leaves a lasting rearrangement of the film.", "r²SCAN": -0.52, "LAK": -0.48, "HSE06": -0.56}, {"member": "cell 7, site 123, Ga 15 (3 O)", "r²SCAN": -0.23, "LAK": -0.25, "HSE06": -0.27}, {"member": "cell 7, site 80, Ga 17 (3 O)", "note": "Its form leaves a lasting rearrangement of the film.", "r²SCAN": -0.79, "LAK": -0.86, "HSE06": -0.85}, {"member": "cell 7, site 80, Ga 69 (3 O)", "note": "Its form leaves a lasting rearrangement of the film.", "r²SCAN": -0.23, "LAK": -0.28, "HSE06": -0.27}, {"member": "cell 7, site 85, Ga 65 (3 O)", "r²SCAN": -0.02, "LAK": -0.02, "HSE06": -0.04}, {"member": "cell 7, site 94, Ga 37 (3 O)", "r²SCAN": -0.68, "LAK": -0.66, "HSE06": -0.76}, {"member": "cell 8, site 111, Ga 24 (3 O)", "note": "Its form leaves a lasting rearrangement of the film.", "r²SCAN": -0.91, "LAK": -0.95, "HSE06": -0.97}, {"member": "cell 8, site 111, Ga 45 (4 O)", "note": "Its form leaves a lasting rearrangement of the film.", "r²SCAN": -0.26, "LAK": -0.26, "HSE06": -0.32}, {"member": "cell 8, site 131, Ga 48 (3 O)", "note": "Its form leaves a lasting rearrangement of the film.", "r²SCAN": -0.9, "LAK": -0.97, "HSE06": -0.94}, {"member": "cell 8, site 131, Ga 55 (3 O)", "note": "Its form leaves a lasting rearrangement of the film.", "r²SCAN": -0.44, "LAK": -0.47, "HSE06": -0.48}, {"member": "cell 8, site 93, Ga 16 (3 O)", "r²SCAN": -0.25, "LAK": -0.25, "HSE06": -0.27}, {"member": "cell 8, site 93, Ga 21 (3 O)", "r²SCAN": -0.61, "LAK": -0.64, "HSE06": -0.66}, {"member": "cell 8, site 99, Ga 26 (3 O)", "r²SCAN": -0.32, "LAK": -0.37, "HSE06": -0.33}]}, {"quantity": "the Ga 2p shift of the most changed metal within 4 Å at charge +2, with the hole, in eV", "methods_and_checks": ["Plane-wave PAW DFT in VASP 6.6.1, with the potentials In_d, Ga_d_GW, Zn, O and H, at 450 eV, in a periodic amorphous cell of about 72 metal atoms, made self-consistent at the one k-point (¼, ¼, ¼). Each run begins with a rough one in PBEsol, which in a charged cell gives a BRMIX warning, as it starts from neutral atoms. Every run is a single point at a structure that r²SCAN relaxed in our DFT code, in a cell that a learned potential had quenched. A defect's structure is a minimum from a search about one site. It needn't be the lowest there, nor its charge the stable one. The cell has one defect for about 100 O, and a uniform background cancels any charge. Its O are matched to the perfect film's by the least movement, which also names any vacant site, and a distance from the defect is from the nearest of that site and its H. r²SCAN and LAK are meta-GGAs, and HSE06 is a screened hybrid. A shift is a core electron's binding energy, as XPS sees it, less its element's mean in the perfect cell. An initial-state shift has no hole, and is that of the depth of r²SCAN's 1s level, for the metals too. A shift with the hole comes from the cost in total energy of taking an electron from one atom's O 1s, In 3d, Ga 2p or Zn 2p shell and out of the cell, while the valence electrons relax, without spin, and the atoms and the other core electrons are held. That cost less the 1s level's depth is set against its mean over eight O, or two atoms of that metal, drawn at random from the perfect cell, and the difference is added to the initial-state shift. A defect's cell is aligned with the perfect one on the levels of the half of the atoms that lie furthest from the defect. The atoms described are any hydroxyl's O, the nearest metal to any H on metal and, where electrons are trapped, the nearby metal or pair of metals whose spheres gain most s electrons in r²SCAN. Beside an H, those must also match the metals that hold the electrons in our DFT code. If that leaves no O or no metal, the most changed one is added, which is that within 4 Å whose 1s level the defect moves most, up or down. In, Ga and Zn count as bonded to O within 2.65, 2.35 and 2.5 Å, and to H within 2.45, 2.2 and 2.25, and H to O within 1.3. An initial-state shift can have the wrong sign beside a defect: in our first 450 or so defects, r²SCAN's hole added 0.4 to 1.0 eV at a hydroxyl, and took 0.3 to 1.0 eV from a metal with trapped electrons, 0.2 ± 0.1 from a hydride's metal and 0.1 ± 0.2 from an O beside a vacancy. Beside a charged defect that was alone, with no free carriers, the shifts would be roughly 0.2 eV higher for each positive charge and lower for each negative one, which can be 100% of them, and that isn't added. The few drawn atoms leave the zero of the shifts with a hole unsure by about 0.04 eV, or 8% of a shift of 0.5 eV. In five defects' cells, a cutoff of 600 eV or four k-points moved r²SCAN's shifts by at most 0.01 eV, or 2% of their mean size. Between gases, such shifts were within about 5% of those of PySCF with all electrons, though each metal had only two or three gases. No larger cell was tried, and no second code has repeated a film. Against hydroxyls' measured O 1s shifts in eight crystalline hydroxides and oxyhydroxides, r²SCAN's were 14% (0.16 eV) off on average, mostly too small, which passes our bar of 25%. LAK's and HSE06's were 12% off. In amorphous InGaZnO₄, ZnGa₂O₄ and ZnAl₂O₄, seven separations of O 1s from a metal's line, less the same in that metal's own oxide, were 92% (0.23 eV) off in r²SCAN, which misses that bar, though the sources themselves scatter by 0.1 to 0.3 eV. The shifts of metal–metal bonds in GaSe and InSe had the right sign and were 33% too small, but are too few for a test. No shift at a vacancy or a hydride was checked."], "members": [{"member": "cell 1, site 114, Ga 38 (4 O)", "note": "Its form lies over another that a wider search found at its site.", "r²SCAN": 0.86, "LAK": 0.85, "HSE06": 0.92}, {"member": "cell 1, site 114, from a later search, Ga 38 (4 O)", "note": "Its form lies over another that a wider search found at its site.", "r²SCAN": 0.5, "LAK": 0.48, "HSE06": 0.54}, {"member": "cell 1, site 116, Ga 48 (4 O)", "r²SCAN": 0.07, "LAK": 0.04, "HSE06": 0.08}, {"member": "cell 1, site 151, Ga 58 (5 O)", "r²SCAN": 0.7, "LAK": 0.75}, {"member": "cell 1, site 81, Ga 60 (4 O)", "note": "Its form leaves a lasting rearrangement of the film.", "r²SCAN": 0.68, "LAK": 0.7, "HSE06": 0.73}, {"member": "cell 2, site 125, Ga 48 (4 O)", "r²SCAN": 0.63, "LAK": 0.61, "HSE06": 0.68}, {"member": "cell 2, site 177, from a later search, Ga 71 (5 O)", "r²SCAN": 0.0, "LAK": -0.03, "HSE06": 0.0}, {"member": "cell 2, site 98, Ga 41 (4 O)", "note": "Its form leaves a lasting rearrangement of the film. Its form lies over another that a wider search found at its site.", "r²SCAN": 0.56, "LAK": 0.54, "HSE06": 0.59}, {"member": "cell 3, site 151, Ga 53 (4 O)", "note": "Its form leaves a lasting rearrangement of the film.", "r²SCAN": 0.16, "LAK": 0.13, "HSE06": 0.18}, {"member": "cell 3, site 161, Ga 56 (5 O)", "note": "Its form leaves a lasting rearrangement of the film. Its form lies over another that a wider search found at its site.", "r²SCAN": -0.78, "LAK": -0.78, "HSE06": -0.81}, {"member": "cell 3, site 167, Ga 48 (4 O)", "r²SCAN": 0.62, "LAK": 0.63, "HSE06": 0.65}, {"member": "cell 3, site 95, Ga 54 (5 O)", "note": "Its form leaves a lasting rearrangement of the film. Its form lies over another that a wider search found at its site.", "r²SCAN": -0.37, "HSE06": -0.39}, {"member": "cell 3, site 95, from a later search, Ga 55 (4 O)", "r²SCAN": 1.09, "LAK": 1.08, "HSE06": 1.15}, {"member": "cell 4, site 106, Ga 55 (4 O)", "note": "Its form leaves a lasting rearrangement of the film.", "r²SCAN": -0.6, "LAK": -0.64, "HSE06": -0.63}, {"r²SCAN": 0.37, "HSE06": 0.39}, {"member": "cell 4, site 140, Ga 66 (4 O)", "note": "Its form leaves a lasting rearrangement of the film.", "r²SCAN": 0.59, "LAK": 0.59, "HSE06": 0.61}, {"member": "cell 5, site 128, Ga 66 (4 O)", "r²SCAN": 0.61, "LAK": 0.6, "HSE06": 0.65}, {"member": "cell 5, site 147, Ga 65 (4 O)", "r²SCAN": 0.57, "LAK": 0.58, "HSE06": 0.64}, {"LAK": 0.9}, {"member": "cell 6, site 101, Ga 24 (4 O)", "note": "Its form lies over another that a wider search found at its site.", "r²SCAN": 0.06, "LAK": 0.09, "HSE06": 0.08}, {"member": "cell 6, site 101, from a later search, Ga 24 (4 O)", "note": "Its form leaves a lasting rearrangement of the film.", "r²SCAN": 0.06, "LAK": 0.12, "HSE06": 0.08}, {"member": "cell 6, site 127, Ga 63 (4 O)", "r²SCAN": 0.55, "LAK": 0.55, "HSE06": 0.57}, {"member": "cell 6, site 141, Ga 20 (4 O)", "note": "Its form leaves a lasting rearrangement of the film.", "r²SCAN": 0.59, "LAK": 0.6, "HSE06": 0.62}, {"member": "cell 7, site 123, Ga 64 (4 O)", "note": "Its form leaves a lasting rearrangement of the film.", "r²SCAN": 0.61, "LAK": 0.6, "HSE06": 0.64}, {"member": "cell 7, site 80, Ga 34 (4 O)", "note": "Its form lies over another that a wider search found at its site.", "r²SCAN": 0.12, "LAK": 0.09, "HSE06": 0.1}, {"member": "cell 7, site 85, Ga 56 (4 O)", "note": "Its form leaves a lasting rearrangement of the film.", "r²SCAN": 0.89, "LAK": 0.9}, {"member": "cell 7, site 94, Ga 25 (4 O)", "r²SCAN": 0.37, "LAK": 0.34, "HSE06": 0.39}, {"member": "cell 8, site 111, Ga 63 (4 O)", "note": "Its form leaves a lasting rearrangement of the film.", "r²SCAN": 0.5, "LAK": 0.49, "HSE06": 0.51}, {"member": "cell 8, site 131, Ga 48 (4 O)", "note": "Its form leaves a lasting rearrangement of the film. Its form lies over another that a wider search found at its site.", "r²SCAN": 0.82, "LAK": 0.83, "HSE06": 0.9}, {"member": "cell 8, site 131, from a later search, Ga 55 (4 O)", "note": "Its form leaves a lasting rearrangement of the film.", "r²SCAN": -0.45, "LAK": -0.51, "HSE06": -0.46}, {"member": "cell 8, site 93, Ga 16 (4 O)", "note": "Its form leaves a lasting rearrangement of the film.", "r²SCAN": 0.6, "LAK": 0.58, "HSE06": 0.63}, {"member": "cell 8, site 99, Ga 12 (4 O)", "r²SCAN": 0.99, "LAK": 1.0}]}, {"quantity": "the O 1s shift of the most changed O within 4 Å at charge +2, with the hole, in eV", "methods_and_checks": ["Plane-wave PAW DFT in VASP 6.6.1, with the potentials In_d, Ga_d_GW, Zn, O and H, at 450 eV, in a periodic amorphous cell of about 72 metal atoms, made self-consistent at the one k-point (¼, ¼, ¼). Each run begins with a rough one in PBEsol, which in a charged cell gives a BRMIX warning, as it starts from neutral atoms. Every run is a single point at a structure that r²SCAN relaxed in our DFT code, in a cell that a learned potential had quenched. A defect's structure is a minimum from a search about one site. It needn't be the lowest there, nor its charge the stable one. The cell has one defect for about 100 O, and a uniform background cancels any charge. Its O are matched to the perfect film's by the least movement, which also names any vacant site, and a distance from the defect is from the nearest of that site and its H. r²SCAN and LAK are meta-GGAs, and HSE06 is a screened hybrid. A shift is a core electron's binding energy, as XPS sees it, less its element's mean in the perfect cell. An initial-state shift has no hole, and is that of the depth of r²SCAN's 1s level, for the metals too. A shift with the hole comes from the cost in total energy of taking an electron from one atom's O 1s, In 3d, Ga 2p or Zn 2p shell and out of the cell, while the valence electrons relax, without spin, and the atoms and the other core electrons are held. That cost less the 1s level's depth is set against its mean over eight O, or two atoms of that metal, drawn at random from the perfect cell, and the difference is added to the initial-state shift. A defect's cell is aligned with the perfect one on the levels of the half of the atoms that lie furthest from the defect. The atoms described are any hydroxyl's O, the nearest metal to any H on metal and, where electrons are trapped, the nearby metal or pair of metals whose spheres gain most s electrons in r²SCAN. Beside an H, those must also match the metals that hold the electrons in our DFT code. If that leaves no O or no metal, the most changed one is added, which is that within 4 Å whose 1s level the defect moves most, up or down. In, Ga and Zn count as bonded to O within 2.65, 2.35 and 2.5 Å, and to H within 2.45, 2.2 and 2.25, and H to O within 1.3. An initial-state shift can have the wrong sign beside a defect: in our first 450 or so defects, r²SCAN's hole added 0.4 to 1.0 eV at a hydroxyl, and took 0.3 to 1.0 eV from a metal with trapped electrons, 0.2 ± 0.1 from a hydride's metal and 0.1 ± 0.2 from an O beside a vacancy. Beside a charged defect that was alone, with no free carriers, the shifts would be roughly 0.2 eV higher for each positive charge and lower for each negative one, which can be 100% of them, and that isn't added. The few drawn atoms leave the zero of the shifts with a hole unsure by about 0.04 eV, or 8% of a shift of 0.5 eV. In five defects' cells, a cutoff of 600 eV or four k-points moved r²SCAN's shifts by at most 0.01 eV, or 2% of their mean size. Between gases, such shifts were within about 5% of those of PySCF with all electrons, though each metal had only two or three gases. No larger cell was tried, and no second code has repeated a film. Against hydroxyls' measured O 1s shifts in eight crystalline hydroxides and oxyhydroxides, r²SCAN's were 14% (0.16 eV) off on average, mostly too small, which passes our bar of 25%. LAK's and HSE06's were 12% off. In amorphous InGaZnO₄, ZnGa₂O₄ and ZnAl₂O₄, seven separations of O 1s from a metal's line, less the same in that metal's own oxide, were 92% (0.23 eV) off in r²SCAN, which misses that bar, though the sources themselves scatter by 0.1 to 0.3 eV. The shifts of metal–metal bonds in GaSe and InSe had the right sign and were 33% too small, but are too few for a test. No shift at a vacancy or a hydride was checked."], "members": [{"member": "cell 1, site 114, O 120 (Ga3)", "note": "Its form lies over another that a wider search found at its site.", "r²SCAN": 0.97, "LAK": 1.0, "HSE06": 1.01}, {"member": "cell 1, site 114, from a later search, O 147 (Ga3)", "note": "Its form lies over another that a wider search found at its site.", "r²SCAN": 0.79, "LAK": 0.8, "HSE06": 0.83}, {"member": "cell 1, site 116, O 95 (Ga2)", "LAK": -0.86, "HSE06": -0.92}, {"r²SCAN": 0.68, "HSE06": 0.7}, {"member": "cell 1, site 81, O 177 (In2Ga2)", "note": "Its form leaves a lasting rearrangement of the film.", "LAK": 0.7, "HSE06": 0.73}, {"member": "cell 2, site 125, O 117 (Ga3)", "r²SCAN": 0.89, "HSE06": 0.94}, {"member": "cell 2, site 177, O 136 (Ga2)", "note": "Its form leaves a lasting rearrangement of the film. Its form lies over another that a wider search found at its site. Its form relaxes to another structure in HSE06.", "r²SCAN": -0.65, "LAK": -0.62, "HSE06": -0.68}, {"member": "cell 2, site 177, from a later search, O 154 (Ga4)", "r²SCAN": 0.37, "HSE06": 0.38}, {"member": "cell 2, site 84, O 177 (Ga3)", "note": "Its form leaves a lasting rearrangement of the film.", "r²SCAN": 0.29, "LAK": 0.32, "HSE06": 0.31}, {"member": "cell 2, site 98, O 79 (InGa2)", "note": "Its form leaves a lasting rearrangement of the film. Its form lies over another that a wider search found at its site.", "r²SCAN": 0.35, "LAK": 0.38, "HSE06": 0.38}, {"member": "cell 3, site 151, O 165 (In2Ga2)", "note": "Its form leaves a lasting rearrangement of the film.", "r²SCAN": 0.19, "LAK": 0.18, "HSE06": 0.21}, {"member": "cell 3, site 161, O 81 (Ga2)", "note": "Its form leaves a lasting rearrangement of the film. Its form lies over another that a wider search found at its site.", "r²SCAN": -1.08, "LAK": -1.08, "HSE06": -1.12}, {"member": "cell 3, site 161, from a later search, O 157 (Ga3)", "note": "Its form leaves a lasting rearrangement of the film.", "r²SCAN": 0.91, "LAK": 0.94, "HSE06": 0.94}, {"member": "cell 3, site 167, O 158 (InGa3)", "r²SCAN": 0.37, "LAK": 0.39, "HSE06": 0.37}, {"member": "cell 3, site 95, O 172 (Ga3)", "note": "Its form leaves a lasting rearrangement of the film. Its form lies over another that a wider search found at its site.", "r²SCAN": 0.82, "LAK": 0.83, "HSE06": 0.87}, {"member": "cell 3, site 95, from a later search, O 127 (Ga3)", "LAK": 1.35, "HSE06": 1.36}, {"member": "cell 4, site 106, O 86 (InGa)", "note": "Its form leaves a lasting rearrangement of the film.", "r²SCAN": -1.01, "LAK": -0.98, "HSE06": -1.03}, {"r²SCAN": 0.56, "LAK": 0.58, "HSE06": 0.58}, {"member": "cell 4, site 140, O 117 (Ga3)", "note": "Its form leaves a lasting rearrangement of the film.", "r²SCAN": 0.8, "LAK": 0.82, "HSE06": 0.83}, {"member": "cell 4, site 73, O 118 (Ga3)", "note": "Its form leaves a lasting rearrangement of the film. Its form relaxes to another structure in HSE06.", "r²SCAN": 0.8, "LAK": 0.83, "HSE06": 0.82}, {"member": "cell 5, site 119, O 137 (In2Ga2)", "r²SCAN": 1.1, "LAK": 1.1, "HSE06": 1.16}, {"member": "cell 5, site 128, O 120 (InGa2)", "r²SCAN": 0.51, "LAK": 0.52, "HSE06": 0.54}, {"member": "cell 5, site 147, O 153 (Ga3)", "r²SCAN": 0.8, "LAK": 0.81, "HSE06": 0.83}, {"member": "cell 6, site 101, O 142 (Ga3)", "note": "Its form lies over another that a wider search found at its site.", "r²SCAN": 0.03, "LAK": 0.07, "HSE06": 0.02}, {"member": "cell 6, site 101, from a later search, O 142 (Ga3)", "note": "Its form leaves a lasting rearrangement of the film.", "r²SCAN": 0.57, "LAK": 0.57, "HSE06": 0.58}, {"note": "Its form leaves a lasting rearrangement of the film.", "r²SCAN": -0.43, "LAK": -0.42, "HSE06": -0.44}, {"member": "cell 6, site 127, O 143 (InGa2)", "LAK": 0.73}, {"note": "Its form leaves a lasting rearrangement of the film.", "r²SCAN": 1.05, "LAK": 1.07, "HSE06": 1.09}, {"note": "Its form leaves a lasting rearrangement of the film.", "r²SCAN": 1.09, "LAK": 1.13, "HSE06": 1.12}, {"member": "cell 7, site 80, O 112 (InGa2)", "note": "Its form lies over another that a wider search found at its site.", "r²SCAN": 0.43, "LAK": 0.45, "HSE06": 0.45}, {"member": "cell 7, site 85, O 162 (InGa2)", "note": "Its form leaves a lasting rearrangement of the film.", "r²SCAN": -0.08, "LAK": -0.07, "HSE06": -0.07}, {"member": "cell 7, site 94, O 125 (Ga3)", "r²SCAN": 0.47, "LAK": 0.49, "HSE06": 0.49}, {"member": "cell 8, site 111, O 159 (Ga3)", "note": "Its form leaves a lasting rearrangement of the film.", "r²SCAN": 0.39, "LAK": 0.4, "HSE06": 0.41}, {"member": "cell 8, site 131, O 145 (Ga3)", "note": "Its form leaves a lasting rearrangement of the film. Its form lies over another that a wider search found at its site.", "r²SCAN": 0.87, "LAK": 0.91}, {"member": "cell 8, site 131, from a later search, O 145 (Ga2)", "note": "Its form leaves a lasting rearrangement of the film.", "r²SCAN": -0.85, "LAK": -0.85, "HSE06": -0.87}, {"member": "cell 8, site 93, O 80 (Ga4)", "note": "Its form leaves a lasting rearrangement of the film.", "r²SCAN": -0.05, "LAK": -0.07, "HSE06": -0.04}, {"member": "cell 8, site 99, O 91 (Ga3)", "r²SCAN": 1.15, "LAK": 1.17, "HSE06": 1.21}]}, {"quantity": "the O 1s shift of the most changed O within 4 Å at charge 0, with the hole, in eV", "methods_and_checks": ["Plane-wave PAW DFT in VASP 6.6.1, with the potentials In_d, Ga_d_GW, Zn, O and H, at 450 eV, in a periodic amorphous cell of about 72 metal atoms, made self-consistent at the one k-point (¼, ¼, ¼). Each run begins with a rough one in PBEsol, which in a charged cell gives a BRMIX warning, as it starts from neutral atoms. Every run is a single point at a structure that r²SCAN relaxed in our DFT code, in a cell that a learned potential had quenched. A defect's structure is a minimum from a search about one site. It needn't be the lowest there, nor its charge the stable one. The cell has one defect for about 100 O, and a uniform background cancels any charge. Its O are matched to the perfect film's by the least movement, which also names any vacant site, and a distance from the defect is from the nearest of that site and its H. r²SCAN and LAK are meta-GGAs, and HSE06 is a screened hybrid. A shift is a core electron's binding energy, as XPS sees it, less its element's mean in the perfect cell. An initial-state shift has no hole, and is that of the depth of r²SCAN's 1s level, for the metals too. A shift with the hole comes from the cost in total energy of taking an electron from one atom's O 1s, In 3d, Ga 2p or Zn 2p shell and out of the cell, while the valence electrons relax, without spin, and the atoms and the other core electrons are held. That cost less the 1s level's depth is set against its mean over eight O, or two atoms of that metal, drawn at random from the perfect cell, and the difference is added to the initial-state shift. A defect's cell is aligned with the perfect one on the levels of the half of the atoms that lie furthest from the defect. The atoms described are any hydroxyl's O, the nearest metal to any H on metal and, where electrons are trapped, the nearby metal or pair of metals whose spheres gain most s electrons in r²SCAN. Beside an H, those must also match the metals that hold the electrons in our DFT code. If that leaves no O or no metal, the most changed one is added, which is that within 4 Å whose 1s level the defect moves most, up or down. In, Ga and Zn count as bonded to O within 2.65, 2.35 and 2.5 Å, and to H within 2.45, 2.2 and 2.25, and H to O within 1.3. An initial-state shift can have the wrong sign beside a defect: in our first 450 or so defects, r²SCAN's hole added 0.4 to 1.0 eV at a hydroxyl, and took 0.3 to 1.0 eV from a metal with trapped electrons, 0.2 ± 0.1 from a hydride's metal and 0.1 ± 0.2 from an O beside a vacancy. Beside a charged defect that was alone, with no free carriers, the shifts would be roughly 0.2 eV higher for each positive charge and lower for each negative one, which can be 100% of them, and that isn't added. The few drawn atoms leave the zero of the shifts with a hole unsure by about 0.04 eV, or 8% of a shift of 0.5 eV. In five defects' cells, a cutoff of 600 eV or four k-points moved r²SCAN's shifts by at most 0.01 eV, or 2% of their mean size. Between gases, such shifts were within about 5% of those of PySCF with all electrons, though each metal had only two or three gases. No larger cell was tried, and no second code has repeated a film. Against hydroxyls' measured O 1s shifts in eight crystalline hydroxides and oxyhydroxides, r²SCAN's were 14% (0.16 eV) off on average, mostly too small, which passes our bar of 25%. LAK's and HSE06's were 12% off. In amorphous InGaZnO₄, ZnGa₂O₄ and ZnAl₂O₄, seven separations of O 1s from a metal's line, less the same in that metal's own oxide, were 92% (0.23 eV) off in r²SCAN, which misses that bar, though the sources themselves scatter by 0.1 to 0.3 eV. The shifts of metal–metal bonds in GaSe and InSe had the right sign and were 33% too small, but are too few for a test. No shift at a vacancy or a hydride was checked."], "members": [{"member": "cell 1, site 114, O 172 (Ga3)", "note": "Its form leaves a lasting rearrangement of the film.", "r²SCAN": 0.65, "LAK": 0.66, "HSE06": 0.67}, {"member": "cell 1, site 116, O 163 (InGa2)", "r²SCAN": -0.02, "LAK": -0.03, "HSE06": -0.02}, {"member": "cell 1, site 151, O 168 (InGa2)", "r²SCAN": 0.48, "LAK": 0.48, "HSE06": 0.51}, {"member": "cell 1, site 81, O 101 (Ga3)", "r²SCAN": 0.17, "LAK": 0.17, "HSE06": 0.16}, {"member": "cell 2, site 125, O 117 (Ga3)", "r²SCAN": 0.05, "LAK": 0.05, "HSE06": 0.04}, {"member": "cell 2, site 177, O 130 (In2Ga)", "r²SCAN": -0.59, "LAK": -0.59, "HSE06": -0.59}, {"member": "cell 2, site 84, O 105 (InGa2)", "r²SCAN": -0.61, "LAK": -0.62, "HSE06": -0.65}, {"member": "cell 2, site 98, O 104 (Ga3)", "r²SCAN": 0.55, "LAK": 0.57, "HSE06": 0.58}, {"r²SCAN": -0.27, "LAK": -0.27, "HSE06": -0.27}, {"member": "cell 3, site 161, O 132 (InGa2)", "r²SCAN": -0.16, "LAK": -0.17, "HSE06": -0.15}, {"member": "cell 3, site 167, O 96 (Ga3)", "r²SCAN": 0.15, "LAK": 0.16, "HSE06": 0.15}, {"member": "cell 3, site 95, O 172 (Ga3)", "r²SCAN": 0.34, "LAK": 0.34}, {"member": "cell 4, site 106, O 82 (Ga3)", "r²SCAN": 0.09, "LAK": 0.08, "HSE06": 0.06}, {"member": "cell 4, site 140, O 74 (InGa2)", "note": "Its form leaves a lasting rearrangement of the film.", "r²SCAN": -0.78, "LAK": -0.79, "HSE06": -0.82}, {"member": "cell 4, site 73, O 148 (Ga3)", "r²SCAN": -0.16, "LAK": -0.19, "HSE06": -0.18}, {"member": "cell 5, site 119, O 137 (In2Ga)", "r²SCAN": -0.03, "LAK": -0.06, "HSE06": -0.02}, {"member": "cell 5, site 128, O 140 (InGa2)", "r²SCAN": -0.15, "LAK": -0.15, "HSE06": -0.15}, {"member": "cell 5, site 147, O 72 (Ga3)", "r²SCAN": -0.41, "LAK": -0.42, "HSE06": -0.41}, {"r²SCAN": 1.0, "LAK": 1.03}, {"member": "cell 6, site 101, O 142 (Ga2)", "r²SCAN": -1.21, "LAK": -1.22, "HSE06": -1.27}, {"r²SCAN": 0.09, "LAK": 0.1, "HSE06": 0.1}, {"member": "cell 6, site 127, O 165 (Ga2)", "r²SCAN": -0.98, "LAK": -0.99, "HSE06": -1.03}, {"note": "Its form leaves a lasting rearrangement of the film.", "r²SCAN": -0.13, "LAK": -0.15, "HSE06": -0.15}, {"member": "cell 7, site 123, O 119 (Ga2)", "r²SCAN": -0.79, "LAK": -0.76, "HSE06": -0.82}, {"member": "cell 7, site 80, O 124 (InGa2)", "note": "Its form leaves a lasting rearrangement of the film.", "r²SCAN": 0.26, "LAK": 0.27, "HSE06": 0.27}, {"member": "cell 7, site 85, O 127 (InGa2)", "r²SCAN": -0.35, "LAK": -0.34, "HSE06": -0.39}, {"member": "cell 7, site 94, O 156 (Ga3)", "r²SCAN": 0.38, "LAK": 0.37, "HSE06": 0.39}, {"member": "cell 8, site 111, O 155 (Ga3)", "note": "Its form leaves a lasting rearrangement of the film.", "r²SCAN": -1.1, "LAK": -1.16, "HSE06": -1.16}, {"member": "cell 8, site 131, O 145 (Ga2)", "note": "Its form leaves a lasting rearrangement of the film.", "r²SCAN": -1.4, "LAK": -1.39, "HSE06": -1.47}, {"member": "cell 8, site 93, O 85 (InGa2)", "r²SCAN": 0.19, "LAK": 0.18, "HSE06": 0.2}, {"member": "cell 8, site 99, O 74 (Ga3)", "r²SCAN": 0.39, "LAK": 0.38, "HSE06": 0.4}]}, {"quantity": "the In 3d shift of a metal with a share of the trapped electrons at charge 0, with the hole, in eV", "methods_and_checks": ["Plane-wave PAW DFT in VASP 6.6.1, with the potentials In_d, Ga_d_GW, Zn, O and H, at 450 eV, in a periodic amorphous cell of about 72 metal atoms, made self-consistent at the one k-point (¼, ¼, ¼). Each run begins with a rough one in PBEsol, which in a charged cell gives a BRMIX warning, as it starts from neutral atoms. Every run is a single point at a structure that r²SCAN relaxed in our DFT code, in a cell that a learned potential had quenched. A defect's structure is a minimum from a search about one site. It needn't be the lowest there, nor its charge the stable one. The cell has one defect for about 100 O, and a uniform background cancels any charge. Its O are matched to the perfect film's by the least movement, which also names any vacant site, and a distance from the defect is from the nearest of that site and its H. r²SCAN and LAK are meta-GGAs, and HSE06 is a screened hybrid. A shift is a core electron's binding energy, as XPS sees it, less its element's mean in the perfect cell. An initial-state shift has no hole, and is that of the depth of r²SCAN's 1s level, for the metals too. A shift with the hole comes from the cost in total energy of taking an electron from one atom's O 1s, In 3d, Ga 2p or Zn 2p shell and out of the cell, while the valence electrons relax, without spin, and the atoms and the other core electrons are held. That cost less the 1s level's depth is set against its mean over eight O, or two atoms of that metal, drawn at random from the perfect cell, and the difference is added to the initial-state shift. A defect's cell is aligned with the perfect one on the levels of the half of the atoms that lie furthest from the defect. The atoms described are any hydroxyl's O, the nearest metal to any H on metal and, where electrons are trapped, the nearby metal or pair of metals whose spheres gain most s electrons in r²SCAN. Beside an H, those must also match the metals that hold the electrons in our DFT code. If that leaves no O or no metal, the most changed one is added, which is that within 4 Å whose 1s level the defect moves most, up or down. In, Ga and Zn count as bonded to O within 2.65, 2.35 and 2.5 Å, and to H within 2.45, 2.2 and 2.25, and H to O within 1.3. An initial-state shift can have the wrong sign beside a defect: in our first 450 or so defects, r²SCAN's hole added 0.4 to 1.0 eV at a hydroxyl, and took 0.3 to 1.0 eV from a metal with trapped electrons, 0.2 ± 0.1 from a hydride's metal and 0.1 ± 0.2 from an O beside a vacancy. Beside a charged defect that was alone, with no free carriers, the shifts would be roughly 0.2 eV higher for each positive charge and lower for each negative one, which can be 100% of them, and that isn't added. The few drawn atoms leave the zero of the shifts with a hole unsure by about 0.04 eV, or 8% of a shift of 0.5 eV. In five defects' cells, a cutoff of 600 eV or four k-points moved r²SCAN's shifts by at most 0.01 eV, or 2% of their mean size. Between gases, such shifts were within about 5% of those of PySCF with all electrons, though each metal had only two or three gases. No larger cell was tried, and no second code has repeated a film. Against hydroxyls' measured O 1s shifts in eight crystalline hydroxides and oxyhydroxides, r²SCAN's were 14% (0.16 eV) off on average, mostly too small, which passes our bar of 25%. LAK's and HSE06's were 12% off. In amorphous InGaZnO₄, ZnGa₂O₄ and ZnAl₂O₄, seven separations of O 1s from a metal's line, less the same in that metal's own oxide, were 92% (0.23 eV) off in r²SCAN, which misses that bar, though the sources themselves scatter by 0.1 to 0.3 eV. The shifts of metal–metal bonds in GaSe and InSe had the right sign and were 33% too small, but are too few for a test. No shift at a vacancy or a hydride was checked."], "members": [{"member": "cell 1, site 81, In 6 (5 O)", "r²SCAN": -0.46, "LAK": -0.47, "HSE06": -0.52}, {"member": "cell 2, site 177, In 4 (4 O)", "r²SCAN": -0.05, "LAK": -0.03, "HSE06": -0.1}, {"member": "cell 2, site 84, In 1 (5 O)", "r²SCAN": -0.68, "HSE06": -0.75}, {"member": "cell 2, site 84, In 6 (4 O)", "r²SCAN": -0.43, "LAK": -0.42, "HSE06": -0.49}, {"member": "cell 5, site 128, In 2 (4 O)", "r²SCAN": -0.19, "LAK": -0.21, "HSE06": -0.23}, {"r²SCAN": 0.02, "LAK": 0.02, "HSE06": 0.01}, {"member": "cell 6, site 127, In 7 (5 O)", "r²SCAN": -0.32, "LAK": -0.31, "HSE06": -0.39}, {"member": "cell 6, site 141, In 2 (4 O)", "note": "Its form leaves a lasting rearrangement of the film.", "r²SCAN": -0.66, "LAK": -0.66, "HSE06": -0.73}, {"member": "cell 7, site 123, In 0 (4 O)", "r²SCAN": -0.59, "LAK": -0.6, "HSE06": -0.65}, {"member": "cell 7, site 85, In 2 (4 O)", "r²SCAN": -0.16, "LAK": -0.16, "HSE06": -0.2}, {"member": "cell 8, site 99, In 5 (4 O)", "r²SCAN": -0.24, "LAK": -0.23, "HSE06": -0.27}]}, {"quantity": "the In 3d shift of the most changed metal within 4 Å at charge +2, with the hole, in eV", "methods_and_checks": ["Plane-wave PAW DFT in VASP 6.6.1, with the potentials In_d, Ga_d_GW, Zn, O and H, at 450 eV, in a periodic amorphous cell of about 72 metal atoms, made self-consistent at the one k-point (¼, ¼, ¼). Each run begins with a rough one in PBEsol, which in a charged cell gives a BRMIX warning, as it starts from neutral atoms. Every run is a single point at a structure that r²SCAN relaxed in our DFT code, in a cell that a learned potential had quenched. A defect's structure is a minimum from a search about one site. It needn't be the lowest there, nor its charge the stable one. The cell has one defect for about 100 O, and a uniform background cancels any charge. Its O are matched to the perfect film's by the least movement, which also names any vacant site, and a distance from the defect is from the nearest of that site and its H. r²SCAN and LAK are meta-GGAs, and HSE06 is a screened hybrid. A shift is a core electron's binding energy, as XPS sees it, less its element's mean in the perfect cell. An initial-state shift has no hole, and is that of the depth of r²SCAN's 1s level, for the metals too. A shift with the hole comes from the cost in total energy of taking an electron from one atom's O 1s, In 3d, Ga 2p or Zn 2p shell and out of the cell, while the valence electrons relax, without spin, and the atoms and the other core electrons are held. That cost less the 1s level's depth is set against its mean over eight O, or two atoms of that metal, drawn at random from the perfect cell, and the difference is added to the initial-state shift. A defect's cell is aligned with the perfect one on the levels of the half of the atoms that lie furthest from the defect. The atoms described are any hydroxyl's O, the nearest metal to any H on metal and, where electrons are trapped, the nearby metal or pair of metals whose spheres gain most s electrons in r²SCAN. Beside an H, those must also match the metals that hold the electrons in our DFT code. If that leaves no O or no metal, the most changed one is added, which is that within 4 Å whose 1s level the defect moves most, up or down. In, Ga and Zn count as bonded to O within 2.65, 2.35 and 2.5 Å, and to H within 2.45, 2.2 and 2.25, and H to O within 1.3. An initial-state shift can have the wrong sign beside a defect: in our first 450 or so defects, r²SCAN's hole added 0.4 to 1.0 eV at a hydroxyl, and took 0.3 to 1.0 eV from a metal with trapped electrons, 0.2 ± 0.1 from a hydride's metal and 0.1 ± 0.2 from an O beside a vacancy. Beside a charged defect that was alone, with no free carriers, the shifts would be roughly 0.2 eV higher for each positive charge and lower for each negative one, which can be 100% of them, and that isn't added. The few drawn atoms leave the zero of the shifts with a hole unsure by about 0.04 eV, or 8% of a shift of 0.5 eV. In five defects' cells, a cutoff of 600 eV or four k-points moved r²SCAN's shifts by at most 0.01 eV, or 2% of their mean size. Between gases, such shifts were within about 5% of those of PySCF with all electrons, though each metal had only two or three gases. No larger cell was tried, and no second code has repeated a film. Against hydroxyls' measured O 1s shifts in eight crystalline hydroxides and oxyhydroxides, r²SCAN's were 14% (0.16 eV) off on average, mostly too small, which passes our bar of 25%. LAK's and HSE06's were 12% off. In amorphous InGaZnO₄, ZnGa₂O₄ and ZnAl₂O₄, seven separations of O 1s from a metal's line, less the same in that metal's own oxide, were 92% (0.23 eV) off in r²SCAN, which misses that bar, though the sources themselves scatter by 0.1 to 0.3 eV. The shifts of metal–metal bonds in GaSe and InSe had the right sign and were 33% too small, but are too few for a test. No shift at a vacancy or a hydride was checked."], "members": [{"member": "cell 2, site 177, In 4 (5 O)", "note": "Its form leaves a lasting rearrangement of the film. Its form lies over another that a wider search found at its site. Its form relaxes to another structure in HSE06.", "r²SCAN": 0.63, "LAK": 0.62, "HSE06": 0.67}, {"member": "cell 2, site 84, In 1 (5 O)", "note": "Its form leaves a lasting rearrangement of the film.", "r²SCAN": 0.38, "LAK": 0.38, "HSE06": 0.39}, {"member": "cell 3, site 161, from a later search, In 10 (5 O)", "note": "Its form leaves a lasting rearrangement of the film.", "r²SCAN": 0.28, "LAK": 0.3, "HSE06": 0.3}, {"member": "cell 4, site 73, In 10 (6 O)", "note": "Its form leaves a lasting rearrangement of the film. Its form relaxes to another structure in HSE06.", "r²SCAN": 0.1, "LAK": 0.13, "HSE06": 0.12}, {"member": "cell 5, site 119, In 6 (5 O)", "r²SCAN": 0.64, "LAK": 0.64, "HSE06": 0.68}, {"note": "Its form leaves a lasting rearrangement of the film.", "r²SCAN": 0.43, "LAK": 0.42, "HSE06": 0.47}], "agreement": {"margin": 0.05, "all methods": {"on_each_member's_sign": {"agree": 6, "disagree": 0}, "on_each_pair's_order": {"agree": 13, "disagree": 0, "too_close_to_tell": 2}}, "LAK against r²SCAN": {"on_each_member's_sign": {"agree": 6, "disagree": 0}, "on_each_pair's_order": {"agree": 13, "disagree": 0, "too_close_to_tell": 2}, "mean_difference": 0.005, "mean_absolute_difference_as_percent_of_the_mean_size": 2.8, "mean_absolute_difference_in_changes_between_members_as_percent_of_their_mean_size": 7.6}, "HSE06 against r²SCAN": {"on_each_member's_sign": {"agree": 6, "disagree": 0}, "on_each_pair's_order": {"agree": 13, "disagree": 0, "too_close_to_tell": 2}, "mean_difference": 0.0283, "mean_absolute_difference_as_percent_of_the_mean_size": 6.9, "mean_absolute_difference_in_changes_between_members_as_percent_of_their_mean_size": 6.1}}}]}